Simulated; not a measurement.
{"formula": "GdAl", "space_group": "Pm-3m", "property": "Bader charges", "method": {"name": "r²SCAN, with Bader's analysis of the density", "program": "our DFT code", "known_error": "In our tests on over 100 crystals, our DFT code's and VASP's mean charges of an element differed by 0.01 e in the median, and by about 0.3 e at most, in perchlorates, where our DFT code's match a calculation with all the electrons."}, "notes": ["A Bader charge is not an oxidation state: in a salt it's usually smaller, and in an alloy it also counts how the atoms share the space.", "Our own script averages the atoms' charges, and gives any maximum of the density on a bond between two like atoms of a non-metal or metalloid to those atoms.", "Electrons between the atoms, as in an electride, count as an atom's unless the density has a maximum there.", "The remaining notes are on the crystal's structure and ground state.", "A real form can lie above another if it is made at high pressure or temperature. DFT can also misrank two forms, as r²SCAN puts rutile above anatase, and hcp Co above bcc.", "r²SCAN can choose the wrong magnetic order in a metal."], "caution": "The crystal's structure or ground state is in some doubt; see the notes after the results.", "structure": {"cell": {"a": 3.634}, "sites": [["Gd", "1a", 0, 0, 0], ["Al", "1b", 0.5, 0.5, 0.5]], "relaxed_in": "r²SCAN", "starting_structure": "a calculated one from the Materials Project"}, "values": {"mean_charges_e": {"Gd": 1.12, "Al": -1.12}, "mean_basin_volumes_Å3": {"Gd": 20.5, "Al": 27.5}}, "ground_state": {"method": "r²SCAN", "program": "our DFT code", "energy_above_hull_meV_per_atom": 71, "magnetic_order": "antiferromagnetic"}, "notes_on_the_results": {"notes": ["The remaining notes are on the crystal's structure and ground state.", "Another structure of this formula, in space group Cmcm, lies 49 meV per atom below the crystal.", "In its magnetic order, a distortion strains the crystal by up to 1.6%, which is averaged out in the structure that is given."]}, "run_times": {"this_property": ["Our DFT code, r²SCAN single point with Bader charges (4 atoms, 2,250 k-points, spin-polarised): 50 s on 4 vCPUs (AMD EPYC)."]}}